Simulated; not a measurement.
{"title": "A matched pair for the selective deposition of HfO₂: HfCl₄, with MeSO₃H as the inhibitor, on W(110) and on Si₃N₄", "precursor": "HfCl₄ [hafnium tetrachloride]", "inhibitor": "MeSO₃H [methanesulfonic acid]", "co-reactant": "H₂O [water]", "series": ["Selective deposition: each precursor, after MeSO₃H [methanesulfonic acid], on two surfaces. The first is bare W(110), and the second is amorphous Si₃N₄ with 4.3 NH₂ and 4.3 NH per nm²", "Selective deposition: HfCl₄ [hafnium tetrachloride], after each inhibitor, on two surfaces. The first is bare W(110), and the second is amorphous Si₃N₄ with 4.3 NH₂ and 4.3 NH per nm²"], "method": "Plane-wave PAW DFT, on periodic slabs. Learned potentials quenched any glass and proposed the poses and paths, and r²SCAN+rVV10 refined the lowest, so it gives the structures, bond lengths and charges. The other functionals' energies are single points on those structures, with hybrids only where the slab has a gap. A lower pose or path may exist, and only a few sorts of first reaction were searched. On a layer those were up to three sorts at what is left of the surface, and one attack on the inhibitor.", "known_errors": "Such calculations failed our test of whether they predict a measured selectivity. A kinetic rule, which we fixed beforehand, turned their energies into a call of growth on one surface, on the other, or with no selectivity. It was right for 22 of 50 published cases (44%), where always saying “no selectivity” is right for 25. Of the 25 selective cases it got 6 and had 3 backwards, and it called 9 of the other 25 selective. Where all the functionals agreed it was right for 19 of 38. On 24 further cases it got 11, as does that same guess. This tests the slabs, the energies and that rule together, and says nothing of any one energy's accuracy. The simpler comparisons of rates that are given here weren't tested themselves, and neither they nor the methods' agreement should be read as a forecast of whether or where a film grows. Each surface is one small, ideal patch, which is taken to stay as it is. A rate is that of the most reactive site that was found, however scarce, so a face with few such sites can seem as reactive as one with many. Steps, grain boundaries, dirt, later reactions, the precursor's decomposition in the gas and the growth of nuclei are left out, so a ratio of first steps' rates isn't a film's selectivity. This method's transition states missed our check against measurements: r²SCAN+rVV10 put 18 of 19, mostly of small molecules on silicon and metals, lower against the gas than experiments do, and was off by 0.38 eV on average (76% of their mean size, or 3.7 decades in a rate at 250 °C), and rev-vdW-DF2 by 0.30 eV (59%). A second check judged r²SCAN+rVV10's mean errors by pass marks that we fixed beforehand. Its measurements are mostly of small molecules, and its desorptions mostly of weakly bound ones, near 200 K. The 55 free-energy barriers to desorption from metals were 22% off, mostly too high, which passes, but is no better than guessing one value for all (rev-vdW-DF2 was 30% off, mostly too low, and misses). Without Au and Ag r²SCAN+rVV10's error is 32%, which would miss. The 31 on bare oxides and graphite were 18% off, which passes (rev-vdW-DF2 was 29% off, and misses). The 20 prefactors of desorption were 1.5 decades off, mostly too high, which only just passes, but is no better than guessing one value for all. The 16 free-energy barriers to a first reaction on metals were 26% off, mostly too low, which misses (rev-vdW-DF2 was 26% off, mostly too low, and misses). The 14 free-energy barriers to a layer's decomposition on metals were 51% off, mostly too high, which misses, and is no better than guessing one value for all (rev-vdW-DF2 was 50% off, and misses). The worst was four times too high, in a perfect layer that left its fragments no free site, and 3 more layers gave no value. The 10 chances that a precursor reacts at a collision were 4.2 decades off, too high in 8, which misses, and is no better than guessing one value for all (rev-vdW-DF2 was 4.0 decades off, too high in 8, and misses). About half of those references are our estimates from the dose that saturates a face, whereas the calculation is for its best site. The 12 chances that H₂ or CH₄ reacts at a collision with a metal were 1.6 decades off, too high in 12, which passes (rev-vdW-DF2 was 1.0 decades off, too high in 10, and passes). The 43 full layers' densities were 27% off, which misses. On metals the outcome was right for 42 of 43 molecules that react on heating, and 18 of 27 that leave whole, which misses. Another 5 of its slowest cases hadn't ended. No rate was checked for a precursor of Mo, Ru or Hf, on a native oxide, or for any precursor on a layer. The Si₃N₄ slab isn't in its lowest form. The values here count from the slab as it was prepared, unless they say otherwise.", "definitions": "Energies are electronic ones, in eV, with no zero-point term. A binding energy, a top and a reaction energy count from the surface and the molecule apart, and are negative where they lie lower. A reaction's top is its highest saddle, or what stands in for one, and its products may lie higher still. Its barrier is that top above the whole molecule's bound state, as it's given. No barrier was searched between that state and the gas or a path's start, so the desorption barrier is taken as the binding's size. A reaction's values are those of the site where its path was followed, and its product may lie lower at another. A table of the fastest reaction's rates takes each method's own fastest at each temperature. But on a layer each reaction's way in from the gas was followed too, and gives the top where it's the harder step. A layer's loss counts from the intact layer, with any co-reactant apart. It's that of one of the better-held molecules, so a weaker one may go sooner, and the last ones later. A method that has no value for it is given r²SCAN+rVV10's in the fates. Those and the uptakes are a freshly dosed layer's, before any co-reactant. A star marks what is bound to the surface, and ·H a molecule or ligand that has taken up a hydrogen.", "rates": {"about": "Rates are by transition-state theory, from each named method's energies on r²SCAN+rVV10's structures, with a value for each temperature. The spread is the range of the methods' logarithms. rev-vdW-DF2 and optB88-vdW are close kin, so their agreement shows little. Gases are ideal, with their translation, rigid rotation, symmetry number and spin. Calculated vibrations are r²SCAN+rVV10's harmonic ones, of the whole molecule and of the surface's light atoms that it engages. A small imaginary one counts as real, and any under 50 cm⁻¹ is raised to that. Vibrations from the clean face are r²SCAN+rVV10's harmonic ones for the same sort of state without the inhibitor, so they leave out any entropy that crowding takes. Estimated vibrations come from a rule of ours, which turns a gas's rigid motions into soft vibrations and is fitted to calculated ones, so their prefactors are only typical ones. On 919 calculated states, most of them outside that fit, it misses the free energy's thermal part by 12% on average (about 13-fold in a rate at 280 °C), and by far more with bulky ligands, so it's shifted to match a like calculated state where there is one. Every site is taken to cover 0.2 nm², to match the calculated one, to ignore its neighbours and to trap each molecule that strikes it while it's empty. Desorption follows from that by detailed balance. “At once” marks a constant over kT/h, about 10¹³ s⁻¹, where this theory fails and no spread is given. A reaction's rate is how fast an unreacted site is converted for good, if that were its only reaction. A product can fall back until its by-product leaves, or until a further step uses it up, which is assumed to take a second. Only the time that a site spends unreacted is counted, so a rate can exceed that step's. A reaction with no barrier, whose product lies below the bound molecule, is taken straight from the gas, with no wait as that molecule, so its rate is an upper limit. A layer's group that leaves as a molecule counts as lost only once it's in the gas. An H atom that splits off an arriving molecule on a metal is assumed not to return. The rate includes the wait for a molecule, so it can't exceed the collisions, and methods that all reach that limit may still differ on the barrier. Tunnelling, other conformers and a weakly bound molecule's free gliding are left out, so the spread isn't the whole error. These are single steps on an ideal face, and not rates of growth.", "celsius": [150, 250, 350], "pressures_Pa": {"precursor": 10, "inhibitor": 100, "co-reactant": 100}}, "surfaces": {"W(110)": {"is": "bare W(110)", "work_function_eV": {"r²SCAN+rVV10": 4.99}}, "Si₃N₄": {"is": "amorphous Si₃N₄ with 4.3 NH₂ and 4.3 NH per nm²", "note": "This is one patch of 1.2 nm² of one glass, whose sites differ from each other and from other patches'. Its top has tetrahedra that share an edge, which may be unusually reactive.", "slab's_band_edges_from_the_vacuum_eV": {"r²SCAN+rVV10": {"highest_filled": -4.53, "lowest_empty": -0.76}, "HSE06-D3(BJ)": {"highest_filled": -5.15, "lowest_empty": -0.75}}}}, "precursor_on_the_clean_surfaces": {"W(110)": {"cell": "1.13 nm², 64 atoms before the gas, 3×3 k-points and 510 eV", "whole_molecule": {"held_by": "4 bonds between its Hf and the face's W and 3 bonds between its Cl and the face's W", "shortest_distances_Å": {"its Hf to the face's W": 2.76, "its Cl to the face's W": 2.51}, "its_most_stretched_bond": "Hf–Cl, by 10%", "bader_charge_of_the_bound_molecule_e": -0.65, "binding_energy_eV": {"r²SCAN+rVV10": -3.09, "rev-vdW-DF2": -2.74, "optB88-vdW": -2.7, "spread": "0.39 eV (13%)"}, "vibrations": "calculated", "desorption": {"log10_prefactor_per_second_at_250_C": 17.4, "log10_rate_constant_per_second": {"r²SCAN+rVV10": [-18.1, -11.3, -6.7], "rev-vdW-DF2": [-14.0, -8.0, -3.9], "optB88-vdW": [-13.5, -7.6, -3.6], "spread": [4.6, 3.7, 3.1]}}}, "fastest_reaction_by_r²SCAN+rVV10_at_250_C": {"equation": "HfCl₄ → HfCl₃* + Cl*", "doubts": ["Some of these results are doubtful; see the notes after them."], "sort": "scission of its Hf–Cl bond", "lengths_at_its_top_Å": {"Hf–Cl, parting": 3.27}, "bader_charge_of_the_gas's_atoms_at_its_end_e": -1.16, "reaction_energy_eV": {"rev-vdW-DF2": -2.66, "optB88-vdW": -2.48}, "vibrations": "calculated", "log10_prefactor_per_second_at_250_C": 12.2, "notes_on_the_results": {"doubts": ["By r²SCAN+rVV10 at 250 °C its product mostly falls back, so its rate rests on the assumed further step, and would be higher if that is quicker, as when its parts move apart on the metal or one of them desorbs."]}}}, "Si₃N₄": {"cell": "1.16 nm², 105 atoms before the gas, 1×1 k-points and 510 eV", "whole_molecule": {"held_by": "2 bonds between its Hf and the face's N and 1 hydrogen bond between its Cl and the face's H", "shortest_distances_Å": {"its Hf to the face's N": 2.32, "its Cl to the face's H": 2.37}, "its_most_stretched_bond": "Hf–Cl, by 7%", "bader_charge_of_the_bound_molecule_e": -0.2, "binding_energy_eV": {"r²SCAN+rVV10": -2.08, "rev-vdW-DF2": -1.84, "optB88-vdW": -2.03, "HSE06-D3(BJ)": -2.35, "ωB97M-V": -2.29, "spread": "0.51 eV (25%)"}, "vibrations": "calculated", "desorption": {"log10_prefactor_per_second_at_250_C": 17.7, "log10_rate_constant_per_second": {"r²SCAN+rVV10": [-5.6, -1.1, 1.9], "rev-vdW-DF2": [-2.8, 1.1, 3.8], "optB88-vdW": [-5.0, -0.7, 2.3], "HSE06-D3(BJ)": [-8.9, -3.8, -0.3], "ωB97M-V": [-8.2, -3.2, 0.1], "spread": [6.1, 4.9, 4.1]}}}, "fastest_reaction_by_r²SCAN+rVV10_at_250_C": {"equation": "N–H* + HfCl₄ → N–HfCl₃* + HCl", "sort": "exchange of its Cl with the face's N–H", "lengths_at_its_top_Å": {"N–H, parting": 1.52, "Hf–Cl, parting": 4.18, "Hf–N, forming": 2.13}, "reaction_energy_with_the_by_product_in_the_gas_eV": {"r²SCAN+rVV10": -0.81, "rev-vdW-DF2": -0.64, "optB88-vdW": -0.76, "HSE06-D3(BJ)": -1.02, "ωB97M-V": -0.99, "spread": "0.38 eV (47%)"}, "desorption_barrier_of_the_by_product_eV": {"r²SCAN+rVV10": 0.48, "rev-vdW-DF2": 0.44, "optB88-vdW": 0.48, "HSE06-D3(BJ)": 0.49, "ωB97M-V": 0.37, "spread": "0.12 eV (25%)"}, "vibrations": "calculated", "log10_prefactor_per_second_at_250_C": 12.0}}}, "inhibitor_on_the_clean_surfaces": {"W(110)": {"cell": "1.13 nm², 64 atoms before the gas, 3×3 k-points and 540 eV", "doubts": ["Some of these results are doubtful; see the notes after them."], "whole_molecule": {"held_by": "1 bond between its O and the face's W", "shortest_distances_Å": {"its O to the face's W": 2.15}, "its_most_stretched_bond": "O–H, by 7%", "bader_charge_of_the_bound_molecule_e": -0.16, "binding_energy_eV": {"r²SCAN+rVV10": -1.2, "rev-vdW-DF2": -1.01, "optB88-vdW": -1.05, "spread": "0.19 eV (16%)"}, "vibrations": "calculated", "desorption": {"log10_prefactor_per_second_at_250_C": 17.2, "log10_rate_constant_per_second": {"r²SCAN+rVV10": [3.2, 5.9, 7.7], "rev-vdW-DF2": [5.5, 7.7, 9.2], "optB88-vdW": [5.0, 7.3, 8.9], "spread": [2.3, 1.8, 1.5]}}}, "fastest_reaction_by_r²SCAN+rVV10_at_250_C": {"equation": "MeSO₃H → O₃SMe* + H*, by O–H scission", "doubts": ["Some of these results are doubtful; see the notes after them."], "sort": "scission of its O–H bond", "bader_charge_of_the_gas's_atoms_at_its_end_e": -1.26, "vibrations": "calculated", "notes_on_the_results": {"doubts": ["No barrier was found on the path to its product, so its rate is an upper limit.", "Its reaction energy is that of a lower form of the product, to which no way was calculated."]}}, "other_reactions": [{"equation": "MeSO₃H → CH₃O₃S* + H*, by C–H scission", "doubts": ["Some of these results are doubtful; see the notes after them."], "notes_on_the_results": {"doubts": ["Another proposed path, which might be lower, came to nothing in DFT.", "Its reaction energy is that of a lower form of the product, to which no way was calculated."]}}], "notes_on_the_results": {"doubts": ["The search for poses also met a reacted state (MeSO₃H → CH₃SO₃* + H*) at about -3.5 eV in r²SCAN+rVV10, below the bound molecule and every product on the surface that is given. No path to it is given, so the molecule may be held more firmly than these values and rates suggest."]}}, "Si₃N₄": {"cell": "1.16 nm², 105 atoms before the gas, 1×1 k-points and 540 eV", "doubts": ["Some of these results are doubtful; see the notes after them."], "whole_molecule": {"held_by": "1 hydrogen bond between its H and the face's N and 2 hydrogen bonds between its O and the face's H", "shortest_distances_Å": {"its H to the face's N": 1.52, "its O to the face's H": 2.1}, "its_most_stretched_bond": "O–H, by 11%", "bader_charge_of_the_bound_molecule_e": -0.13, "binding_energy_eV": {"r²SCAN+rVV10": -1.1, "rev-vdW-DF2": -1.0, "optB88-vdW": -1.09, "HSE06-D3(BJ)": -1.17, "ωB97M-V": -1.03, "spread": "0.17 eV (15%)"}, "vibrations": "calculated", "desorption": {"log10_prefactor_per_second_at_250_C": 17.5, "log10_rate_constant_per_second": {"r²SCAN+rVV10": [4.9, 7.3, 9.0], "rev-vdW-DF2": [6.1, 8.3, 9.8], "optB88-vdW": [5.0, 7.4, 9.0], "HSE06-D3(BJ)": [4.1, 6.7, 8.4], "ωB97M-V": [5.7, 8.0, 9.5], "spread": [2.0, 1.6, 1.4]}}}, "fastest_reaction_by_r²SCAN+rVV10_at_250_C": {"equation": "NH₂* + MeSO₃H → O₃SMe* + NH₃", "sort": "condensation of its O–H with the face's N–H group", "lengths_at_its_top_Å": {"O–H, parting": 5.25, "H–N, forming": 1.02, "Si–O, forming": 1.71}, "reaction_energy_with_the_by_product_in_the_gas_eV": {"r²SCAN+rVV10": -1.02, "rev-vdW-DF2": -0.96, "optB88-vdW": -1.06, "HSE06-D3(BJ)": -1.08, "ωB97M-V": -1.06, "spread": "0.12 eV (12%)"}, "desorption_barrier_of_the_by_product_eV": {"r²SCAN+rVV10": 0.35, "rev-vdW-DF2": 0.32, "optB88-vdW": 0.38, "HSE06-D3(BJ)": 0.35, "ωB97M-V": 0.35, "spread": "0.06 eV (17%)"}, "vibrations": "calculated", "log10_prefactor_per_second_at_250_C": 12.3}, "other_reactions": [{"equation": "MeSO₃H → CH₃SO₃* + H*", "notes_on_the_results": {"doubts": ["No barrier was found.", "At 250 °C its product mostly falls back."]}}, {"equation": "MeSO₃H → O₃SMe* + H*, by O–H scission, opening one of the face's Si–N bonds", "doubts": ["Some of these results are doubtful; see the notes after them."], "notes_on_the_results": {"doubts": ["At 250 °C its product mostly falls back.", "One of its bonds parts where no saddle was located, so its saddle is that of another stage."]}}], "notes_on_the_results": {"doubts": ["One of its paths starts from a minimum at about -1.6 eV in r²SCAN+rVV10, which lies below the bound molecule but wasn't counted as whole. A molecule that settles there is held more firmly, and may face higher barriers, than is given."]}}}, "inhibitor_layers": {"W(110)": {"form": "a layer of CH₃SO₃ from MeSO₃H, held by O–W bonds (MeSO₃H → CH₃SO₃* + ½ H₂)", "molecules_in_the_cell": 9, "molecules_per_nm2": 6.1, "height_Å": 5.0, "bonds_to_the_face": {"O–W": {"for_each_molecule": 2.3, "mean_Å": 2.17}, "S–W": {"for_each_molecule": 0.2, "mean_Å": 3.0}}, "share_of_the_face_hidden_from_above": 0.99, "widest_opening_from_above_Å": 0.4, "widest_opening_with_one_missing_Å": 0.6, "energy_of_adding_the_first_eV": {"r²SCAN+rVV10": -2.68, "rev-vdW-DF2": -2.42, "optB88-vdW": -2.52, "spread": "0.26 eV (10%)"}, "loss_by_heat": {"equation": "CH₃O₃S* → CH₃O₂S* + O*", "doubts": ["An acid's layer on a metal may also decompose by C–H scission, which wasn't searched, and so may go far sooner than this.", "Some of these results are doubtful; see the notes after them."], "reaction_energy_eV": {"r²SCAN+rVV10": -0.95, "rev-vdW-DF2": -1.01, "optB88-vdW": -0.98, "spread": "0.06 eV (6%)"}, "vibrations": "calculated and estimated", "log10_rate_of_crossing_its_top_per_molecule_per_second": {"r²SCAN+rVV10": [-4.0, -0.7, 1.6], "rev-vdW-DF2": [0.1, 2.7, 4.5], "optB88-vdW": [0.5, 3.0, 4.7], "spread": [4.5, 3.7, 3.1]}, "notes_on_the_results": {"doubts": ["In CH₃O₃S* → CH₃O₂S* + O* nothing was followed to the gas. Its products lie where the path ended, which may be far above their lowest places. So the molecule may decompose nearly as fast as it crosses that top."]}}, "loss_by_H₂O": {"equation": "CH₃O₃S* + H₂O → MeSO₃H + OH*", "doubts": ["Some of these results are doubtful; see the notes after them."], "reaction_energy_with_the_by_product_in_the_gas_eV": {"r²SCAN+rVV10": 0.71, "rev-vdW-DF2": 0.45, "optB88-vdW": 0.62, "spread": "0.26 eV (37%)"}, "vibrations": "calculated", "log10_rate_per_molecule_per_second": {"r²SCAN+rVV10": [-10.3, -5.8, -3.5], "rev-vdW-DF2": [-11.7, -6.9, -4.3], "optB88-vdW": [-10.9, -6.4, -3.7], "spread": [1.4, 1.1, 0.8]}, "notes_on_the_results": {"doubts": ["Another proposed path, which might be lower, came to nothing in DFT.", "A stretch of its way has no located saddle, and a higher one may lie there.", "This is of H₂O's binding. The face has rearranged under the bound molecule, in that 1 of its W–O bonds parted. The binding includes that, and no barrier to it was searched for.", "The layer is crowded, in that its weakest molecule gains 2.0 eV less than a lone one in r²SCAN+rVV10. Any one molecule's loss can relieve that, so a fast loss may only thin the layer."]}}}, "Si₃N₄": {"form": "a layer of CH₃SO₃ from MeSO₃H, held by O–Si bonds, in place of some of the face's NH₂ (MeSO₃H + NH₂* → CH₃SO₃* + NH₃)", "molecules_in_the_cell": 4, "molecules_per_nm2": 3.4, "height_Å": 2.9, "bonds_to_the_face": {"O–Si": {"for_each_molecule": 1.0, "mean_Å": 1.69}}, "hydrogen_bonds": {"the face's N–H to its O": {"for_each_molecule": 0.8, "mean_Å": 2.13}}, "share_of_the_face_hidden_from_above": 0.76, "widest_opening_from_above_Å": 2.8, "widest_opening_with_one_missing_Å": 4.8, "face's_protons_left_in_the_cell": {"N–H": 7}, "energy_of_adding_the_first_eV": {"r²SCAN+rVV10": -1.12, "rev-vdW-DF2": -1.02, "optB88-vdW": -1.16, "HSE06-D3(BJ)": -1.19, "ωB97M-V": -1.2, "spread": "0.18 eV (16%)"}, "loss_by_heat": {"equation": "CH₃O₃S* + H* → MeSO₃H", "doubts": ["Some of these results are doubtful; see the notes after them."], "note": "In r²SCAN+rVV10 its top is crossed far faster than this, and the rate is set by the escape of what leaves.", "reaction_energy_with_the_by_product_adsorbed_eV": {"r²SCAN+rVV10": 3.18, "rev-vdW-DF2": 2.95, "optB88-vdW": 2.98, "HSE06-D3(BJ)": 3.22, "ωB97M-V": 3.24, "spread": "0.29 eV (9%)"}, "reaction_energy_with_the_by_product_in_the_gas_eV": {"r²SCAN+rVV10": 4.32, "rev-vdW-DF2": 4.01, "optB88-vdW": 4.24, "HSE06-D3(BJ)": 4.44, "ωB97M-V": 4.44, "spread": "0.43 eV (10%)"}, "vibrations": "calculated", "log10_rate_per_molecule_per_second": {"r²SCAN+rVV10": [-32.0, -22.4, -15.9], "rev-vdW-DF2": [-28.3, -19.4, -13.4], "optB88-vdW": [-31.0, -21.6, -15.2], "HSE06-D3(BJ)": [-33.5, -23.6, -16.9], "ωB97M-V": [-33.4, -23.5, -16.8], "spread": [5.2, 4.2, 3.5]}, "notes_on_the_results": {"doubts": ["Another proposed path, which might be lower, came to nothing in DFT.", "The layer is crowded, in that its weakest molecule gains 0.3 eV less than a lone one in r²SCAN+rVV10. Any one molecule's loss can relieve that, so a fast loss may only thin the layer."]}}, "loss_by_H₂O": {"equation": "CH₃O₃S* + H₂O → MeSO₃H + OH*", "doubts": ["Some of these results are doubtful; see the notes after them."], "reaction_energy_with_the_by_product_in_the_gas_eV": {"r²SCAN+rVV10": 0.79, "rev-vdW-DF2": 0.76, "optB88-vdW": 0.95, "HSE06-D3(BJ)": 0.9, "ωB97M-V": 0.96, "spread": "0.20 eV (25%)"}, "vibrations": "calculated", "log10_rate_per_molecule_per_second": {"r²SCAN+rVV10": [-4.7, -3.6, -2.9], "rev-vdW-DF2": [-5.5, -4.2, -3.4], "optB88-vdW": [-5.9, -4.5, -3.6], "HSE06-D3(BJ)": [-5.2, -4.0, -3.2], "ωB97M-V": [-6.1, -4.7, -3.7], "spread": [1.4, 1.1, 0.8]}, "notes_on_the_results": {"doubts": ["The layer is crowded, in that its weakest molecule gains 0.3 eV less than a lone one in r²SCAN+rVV10. Any one molecule's loss can relieve that, so a fast loss may only thin the layer."]}}}}, "precursor_on_a_full_layer": {"W(110)": {"note": "These take the layer as given, though r²SCAN+rVV10 doesn't show it to stay at 350 °C.", "cell": "1.48 nm², with 156 atoms in the slab and its layer, 2×2 k-points and a cutoff of 540 eV", "whole_molecule": {"held_by": "bonding of its Hf to an inhibitor's O", "shortest_distances_Å": {"its Hf to an inhibitor's O": 2.2}, "height_of_its_Hf_above_the_undisturbed_layer's_highest_heavy_atom_Å": 2.3, "bader_charge_of_the_bound_molecule_e": -0.08, "binding_energy_eV": {"r²SCAN+rVV10": -1.1, "rev-vdW-DF2": -0.92, "optB88-vdW": -1.13, "spread": "0.21 eV (19%)"}, "vibrations": "estimated", "desorption": {"log10_prefactor_per_second_at_250_C": 18.3, "log10_rate_constant_per_second": {"r²SCAN+rVV10": [5.9, 8.3, 9.9], "rev-vdW-DF2": [8.0, 10.0, 11.3], "optB88-vdW": [5.5, 8.0, 9.6], "spread": [2.5, 2.0, 1.7]}}}, "other_reactions": [{"equation": "[CH₃O₃S]* + HfCl₄ → Cl* + [CH₃O₃S]HfCl₃*, where the inhibitor's group is in square brackets", "doubts": ["Some of these results are doubtful; see the notes after them."], "notes_on_the_results": {"doubts": ["Its product is a neutral HfCH₃SO₃Cl₃ with no bond to the face or the layer, which could desorb. That wasn't calculated, so its rate isn't that of anything's staying, and leaves out any escape before that product falls back."]}}]}, "Si₃N₄": {"cell": "1.16 nm², with 125 atoms in the slab and its layer, 1×1 k-points and a cutoff of 540 eV", "whole_molecule": {"held_by": "bonding of its Hf to an inhibitor's O and hydrogen bonding of its Cl to the face's H", "shortest_distances_Å": {"its Cl to the face's H": 2.45, "its Hf to an inhibitor's O": 2.21}, "height_of_its_Hf_above_the_undisturbed_layer's_highest_heavy_atom_Å": 0.4, "bader_charge_of_the_bound_molecule_e": -0.07, "binding_energy_eV": {"r²SCAN+rVV10": -1.41, "rev-vdW-DF2": -1.1, "optB88-vdW": -1.37, "HSE06-D3(BJ)": -1.51, "ωB97M-V": -1.6, "spread": "0.50 eV (35%)"}, "vibrations": "estimated", "desorption": {"log10_prefactor_per_second_at_250_C": 17.7, "log10_rate_constant_per_second": {"r²SCAN+rVV10": [0.6, 3.9, 6.1], "rev-vdW-DF2": [4.3, 6.9, 8.6], "optB88-vdW": [1.1, 4.3, 6.4], "HSE06-D3(BJ)": [-0.6, 2.9, 5.3], "ωB97M-V": [-1.7, 2.0, 4.5], "spread": [6.0, 4.9, 4.1]}}}, "other_reactions": [{"equation": "N–H* + HfCl₄ → N–HfCl₃* + HCl", "doubts": ["Some of these results are doubtful; see the notes after them."], "r²SCAN+rVV10": {"reaction_energy_with_the_by_product_in_the_gas_eV": -0.05}, "notes_on_the_results": {"doubts": ["Other bonds changed too, or an inhibitor was pushed up, and the energies include that."]}}]}}, "precursor_on_a_layer_with_one_molecule_missing": {"W(110)": {"note": "These take the layer as given, though r²SCAN+rVV10 doesn't show it to stay at 350 °C.", "cell": "1.48 nm², with 148 atoms in the slab and its layer, 2×2 k-points and a cutoff of 540 eV", "whole_molecule": {"held_by": "bonding of its Hf to an inhibitor's O", "shortest_distances_Å": {"its Hf to an inhibitor's O": 2.17}, "height_of_its_Hf_above_the_undisturbed_layer's_highest_heavy_atom_Å": 2.1, "bader_charge_of_the_bound_molecule_e": -0.06, "binding_energy_eV": {"r²SCAN+rVV10": -1.28, "rev-vdW-DF2": -1.08, "optB88-vdW": -1.3, "spread": "0.22 eV (17%)"}, "vibrations": "estimated", "desorption": {"log10_prefactor_per_second_at_250_C": 18.3, "log10_rate_constant_per_second": {"r²SCAN+rVV10": [3.7, 6.5, 8.4], "rev-vdW-DF2": [6.1, 8.5, 10.0], "optB88-vdW": [3.6, 6.4, 8.3], "spread": [2.5, 2.1, 1.7]}}}, "other_reactions": [{"equation": "[CH₃O₃S]* + HfCl₄ → Cl* + [CH₃O₃S]HfCl₃*, where the inhibitor's group is in square brackets", "doubts": ["Some of these results are doubtful; see the notes after them."], "r²SCAN+rVV10": {"reaction_energy_eV": -0.61}, "notes_on_the_results": {"doubts": ["At 250 °C its product mostly falls back.", "Its saddle wasn't followed down to the reactants and the products."]}}]}, "Si₃N₄": {"cell": "1.16 nm², with 120 atoms in the slab and its layer, 1×1 k-points and a cutoff of 540 eV", "whole_molecule": {"held_by": "bonding of its Hf to an inhibitor's O and hydrogen bonding of its Cl to the face's H", "shortest_distances_Å": {"its Cl to the face's H": 2.57, "its Hf to an inhibitor's O": 2.22}, "height_of_its_Hf_above_the_undisturbed_layer's_highest_heavy_atom_Å": 0.7, "bader_charge_of_the_bound_molecule_e": -0.04, "binding_energy_eV": {"r²SCAN+rVV10": -1.19, "rev-vdW-DF2": -1.01, "optB88-vdW": -1.23, "HSE06-D3(BJ)": -1.34, "ωB97M-V": -1.31, "spread": "0.33 eV (28%)"}, "vibrations": "estimated", "desorption": {"log10_prefactor_per_second_at_250_C": 18.2, "log10_rate_constant_per_second": {"r²SCAN+rVV10": [3.4, 6.2, 8.1], "rev-vdW-DF2": [5.5, 7.9, 9.6], "optB88-vdW": [2.9, 5.8, 7.8], "HSE06-D3(BJ)": [1.6, 4.8, 7.0], "ωB97M-V": [1.9, 5.1, 7.2], "spread": [3.9, 3.1, 2.6]}}}, "fastest_reaction_by_r²SCAN+rVV10_at_250_C": {"equation": "N–H* + HfCl₄ → N–HfCl₃* + HCl", "doubts": ["Some of these results are doubtful; see the notes after them."], "sort": "exchange of its Cl with the face's N–H", "lengths_at_its_top_Å": {"N–H, parting": 1.49, "Hf–Cl, parting": 3.84, "Hf–N, forming": 2.21}, "reaction_energy_with_the_by_product_in_the_gas_eV": {"r²SCAN+rVV10": -0.12, "rev-vdW-DF2": 0.13, "optB88-vdW": -0.06, "HSE06-D3(BJ)": -0.25, "ωB97M-V": -0.35, "spread": "0.48 eV (400%)"}, "desorption_barrier_of_the_by_product_eV": {"r²SCAN+rVV10": 0.45, "rev-vdW-DF2": 0.41, "optB88-vdW": 0.48, "HSE06-D3(BJ)": 0.48, "ωB97M-V": 0.45, "spread": "0.07 eV (16%)"}, "vibrations": "calculated and from the clean face and estimated", "log10_prefactor_per_second_at_250_C": 13.1, "notes_on_the_results": {"doubts": ["Its saddle wasn't followed down to the reactants and the products."]}}, "other_reactions": [{"equation": "[CH₃O₃S]* + HfCl₄ → Cl* + [CH₃O₃S]HfCl₃, where the inhibitor's group is in square brackets", "doubts": ["Some of these results are doubtful; see the notes after them."], "r²SCAN+rVV10": {"reaction_energy_with_the_by_product_in_the_gas_eV": 0.17}, "notes_on_the_results": {"doubts": ["The surface without what leaves was built afresh from the undisturbed layer, which gave a lower form than the search's own. No path to that form was searched."]}}], "notes_on_the_results": {"doubts": ["The precursor binds less strongly here than on the full layer. That layer's pose was tried here too, less the missing molecule, and did worse than there."]}}}, "comparison": {"about": "These are calculated steps on ideal slabs, and no forecast of whether or where a film grows, even where the methods agree. A rule that we built on such steps called 22 of 50 published cases of selective deposition rightly (44%), where always saying “no selectivity” gets 25. What follows comes from the same states as the rates above. The precursor's uptake is how often an empty site gains it for at least a second. Where the bound molecule stays that long, every collision is assumed to count, less any that a calculated saddle before that state turns back. Otherwise it's the collisions times the chance of its likeliest reaction that leaves its central atom there. It has a range where a product can fall back or carry that atom off, or where the whole molecule, if it ignored its neighbours, would fill most sites but leaves within a second, as the further step that uses that state up takes a second or no time. Where r²SCAN+rVV10 has a by-product leave within that second, its calculated exit is the further step, and gives no range. By our own criterion the inhibitor stays where a lone molecule takes the layer's form within 100 s at 100 Pa, and then can't return to the gas within a second. A form that loses an H to a metal, or an acidic one to a bare metallic nitride's N or a metal's adsorbed O (whose hop to the metal is assumed), stays instead unless it's over 0.2 eV uphill in free energy, with that H adsorbed or gone as H₂ at 0.1 Pa, and always where we lack the H's energy. The layer is then taken to be complete, unless heat removes one of its molecules, or takes one over the top of a scission on a metal (other than a β hydrogen's), within a second, which may only thin it, and the precursor then has no rate. Nor has it where a form that wouldn't last crosses such a top, or loses one of two fragments other than H, sooner than it returns to the gas. Otherwise, where no form stays the surface is taken to be clean, though a few molecules may still break there, and where only another form does, whose layer wasn't calculated, the precursor has no rate. A layer is full by our own cut-off on what a further molecule gains, and a missing molecule's site is as it was before the inhibitor came. Further bonds, cross-links and reactions of a molecule's leftover ligands are left out, and only a few sorts of loss were searched. A form that has given off a by-product is assumed not to return, though on a hydroxylated oxide it might, by taking a neighbouring OH's proton.", "the_inhibitor's_fate": {"W(110)": {"note": "These leave out a possible way of decomposing, which wasn't searched.", "r²SCAN+rVV10": ["stays", "stays", "thins or decomposes"], "rev-vdW-DF2": ["thins or decomposes", "thins or decomposes", "thins or decomposes"], "optB88-vdW": ["thins or decomposes", "thins or decomposes", "thins or decomposes"]}, "Si₃N₄": {"r²SCAN+rVV10": ["stays", "stays", "stays"], "rev-vdW-DF2": ["stays", "stays", "stays"], "optB88-vdW": ["stays", "stays", "stays"], "HSE06-D3(BJ)": ["stays", "stays", "stays"], "ωB97M-V": ["stays", "stays", "stays"]}}, "log10_of_the_precursor's_uptake_on_W(110)_over_that_on_Si₃N₄": {"without the inhibitor": {"r²SCAN+rVV10": [0.0, 0.0, 0.0], "rev-vdW-DF2": [0.0, 0.0, 0.0], "optB88-vdW": [0.0, 0.0, 0.0], "spread": [0.0, 0.0, 0.0]}}, "at_250_C": {"the inhibitor": "By r²SCAN+rVV10, on W(110) the inhibitor stays, and on Si₃N₄ it stays. On W(110) heat breaks up a better-held molecule of the layer in very roughly 10^1 s (CH₃O₃S* → CH₃O₂S* + O*, -1.0 eV), though its fragments may rejoin. What that leaves can differ from the calculated gap. On W(110) the layer may decompose far sooner than calculated, by a scission that wasn't searched. On Si₃N₄ one more molecule would still lower the free energy, by about 0.2 eV, so a real layer may be denser, and may block better. By rev-vdW-DF2 and optB88-vdW, on W(110) it thins or decomposes.", "without the inhibitor": "By r²SCAN+rVV10, on W(110) the precursor binds by 3.1 eV and stays, and is assumed to be taken up at every collision, which is an upper limit, as any barrier on its way in is left out. On Si₃N₄ the precursor binds by 2.1 eV and stays, and is assumed to be taken up at every collision, which is an upper limit, as any barrier on its way in is left out. Its calculated uptake is within tenfold on the two by all 3 methods. It's over 1 s⁻¹ on both by all 3 methods."}}}